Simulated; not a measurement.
{"formula": "Na8CmO6", "space_group": "P-1", "property": "Bader charges", "method": {"name": "r²SCAN, with Bader's analysis of the density", "program": "our DFT code", "known_error": "In our tests on over 100 crystals, our DFT code's and VASP's mean charges of an element differed by 0.01 e in the median, and by about 0.3 e at most, in perchlorates, where our DFT code's match a calculation with all the electrons."}, "notes": ["Sites are numbered by element in the order of the structure's list, and are given only where an element's atoms differ by 0.05 e or more.", "A Bader charge is not an oxidation state: in a salt it's usually smaller, and in an alloy it also counts how the atoms share the space.", "Our own script averages the atoms' charges, and gives any maximum of the density on a bond between two like atoms of a non-metal or metalloid to those atoms.", "The values leave out spin–orbit coupling.", "The remaining notes are on the crystal's structure and ground state.", "Nearly all the compounds of Cm from which the hull is built are copies of like elements' compounds, so a missing competing phase is likelier than usual.", "A partly filled 5f shell has several states in r²SCAN, and a calculation can end in one that is up to 0.1 eV per atom above the lowest, with another gap and another ranking of the magnetic orders. An order of the 5f electrons can distort a crystal far more here than it really does: in our tests it strained a cubic one by 3.5%.", "The ground state's moments on curium are the spins alone, without the orbital moments that spin–orbit coupling brings. The real moments on curium, and their order, may be quite different, or they may vanish.", "r²SCAN puts the filled 5f levels of curium too high and the empty ones too low, so the real gap may be much wider than r²SCAN's, as it was by 1.5 to 2 eV in our tests of three dioxides.", "With spin–orbit coupling a gap in r²SCAN is usually too narrow, so it needn't be nearer the real one than the gap without.", "r²SCAN can choose the wrong magnetic order, or give one to a crystal that really has none."], "values": {"mean_charges_e": {"Na": 0.83, "Cm": 2.19, "O": -1.48}, "charges_of_unlike_sites_e": {"O1": -1.36, "O2": -1.53, "O3": -1.53}, "mean_basin_volumes_Å3": {"Na": 8.8, "Cm": 16.4, "O": 19.6}}, "structure": {"cell": {"a": 6.214, "b": 6.43, "c": 6.713, "alpha": 92.49, "beta": 115.31, "gamma": 117.87}, "sites": [["Na", "2i", 0.1538, 0.2448, 0.6543], ["Na", "2i", 0.2651, 0.5024, 0.3653], ["Na", "2i", 0.288, 0.6312, 0.974], ["Na", "2i", 0.4071, 0.903, 0.651], ["Cm", "1a", 0, 0, 0], ["O", "2i", 0.1126, 0.9002, 0.7647], ["O", "2i", 0.1521, 0.7732, 0.2313], ["O", "2i", 0.4606, 0.3669, 0.2212]], "relaxed_in": "r²SCAN", "starting_structure": "a guess, made by putting other elements into another crystal's structure, with its cell estimated from like compounds, by learned potentials and a fit to DFT's volumes"}, "ground_state": {"method": "r²SCAN", "program": "our DFT code", "energy_above_hull_meV_per_atom": 30, "magnetic_order": "ferromagnetic"}, "notes_on_the_results": {"notes": ["The remaining notes are on the crystal's structure and ground state.", "The crystal's relaxation began in space group R-3 with 15 atoms in the primitive cell, and didn't keep that symmetry."]}, "run_times": {"this_property": ["Our DFT code, r²SCAN single point with Bader charges (15 atoms, 210 k-points, spin-polarised): 46 s on 16 vCPUs (Intel Xeon)."]}}